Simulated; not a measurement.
{"formula": "Sr4Mg3Zn", "space_group": "P4/mmm", "property": "optical response and colour of a metal", "method": {"name": "r²SCAN", "program": "dft", "known_error": "In our tests on 21 metals, its reflectance near 633 nm missed the measured one by 4 percentage points in the median, but by 19 to 28 in copper, TiN and AuAl₂, and in an earlier test by 38 in VN."}, "notes": ["The spectrum is that of independent particles, without local fields or spin–orbit coupling. The free electrons' damping isn't calculated, but taken as 0.1 eV. The transitions between bands are smeared by 0.1 eV, and their lifetimes, which would smooth peaks and dips, are left out.", "A reflectance is a flat surface's at normal incidence, and the colour is that of its mirror reflection in daylight. They and ε are means over polarisations. The film is free-standing and has that mean ε, and the sunlight is AM1.5G. The sphere is far smaller than the wavelength, and a value for a range is a mean over photon energy. The dip is the lowest clear local minimum from 390 to 750 nm, and its place is only rough.", "The lowest plasmon is taken as the first energy at which ε₁ rises through zero with an ε₂ under 2, or under 5 if that zero is sharp. The strongest peak of energy loss can lie far higher. Over 8 eV ε₁ often grazes zero, so the plasmon can be many eV wide, and another zero could have counted. Its energy hasn't been tested against measurement."], "structure": {"cell": {"a": 4.052, "c": 17.006}, "sites": [["Sr", "2g", 0, 0, 0.1293], ["Sr", "2g", 0, 0, 0.3902], ["Mg", "1c", 0.5, 0.5, 0], ["Mg", "2h", 0.5, 0.5, 0.258], ["Zn", "1d", 0.5, 0.5, 0.5]], "relaxed_in": "r²SCAN", "starting_structure": "a calculated one from the Alexandria database"}, "values": {"unscreened_plasma_energy_of_free_electrons_eV": 4.22, "polarisation_of_plasmon_and_onset": "none, as they are those of the mean ε", "lowest_plasmon_eV": 8.86, "interband_onset_eV": null, "reflectance_percent": {"450 nm": 58, "550 nm": 60, "633 nm": 58, "650 nm": 57}, "permittivity_at_633_nm": {"ε1": -6.0, "ε2": 11}, "dip_in_reflectance": {"wavelength_nm": 700, "reflectance_percent": 56}, "interband_ε2": {"0.5 eV": 66, "0.75 eV": 25, "1 eV": 12, "1.25 eV": 10, "1.5 eV": 9.7, "2 eV": 11, "3 eV": 5.2, "5 eV": 1.9}, "plasmonic_quality_−ε1/ε2_at_633_nm": 0.53, "colour_CIELAB": {"L*": 82, "a*": -3, "b*": 1, "C*": 3}, "sunlight_absorbed_by_an_opaque_piece_percent": 34, "daylight_through_a_10_nm_film_percent": 39, "width_of_hyperbolic_range_eV": 0.0, "absorption_of_a_small_sphere_in_water_um2_per_um3": {"400 to 700 nm": 36, "700 to 1350 nm": 9.1}, "mean_interband_ε2_from_800_to_2500_nm": 20}, "ground_state": {"method": "r²SCAN", "program": "dft", "energy_above_hull_meV_per_atom": 42, "magnetic_order": "none"}, "notes_on_the_results": {"notes": ["With the transitions between bands, the lowest plasmon lies at 8.86 eV, where the mean ε₁ rises through zero and ε₂, with the free electrons' part, is 0.42.", "The mean ε₂ of the transitions between bands is already over 1 at 0.3 eV, the lowest energy that is looked at, so no onset is given. A clear window, in which it stays under 1 just above the plasmon, is looked for only where the plasmon lies under 5 eV.", "Between 0.5 and 5 eV, a small sphere of it in water absorbs with its most prominent peak at 4.51 eV, where its cross-section for each volume is 178 μm² per μm³ and ε is −2.8 + 2.1i for the polarisation that absorbs most. The sphere's plasmon needs ε₁ near −3.5 and a small ε₂."]}, "run_times": {"this_property": ["r²SCAN single point with independent-particle optics (8 atoms, 256 k-points, 128-point k-mesh for the optics, 139 bands, k·p interpolation between the k-points): 85 s on 4 vCPUs (AMD EPYC)."]}}